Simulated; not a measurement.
{"material": "amorphous Hf₅₁Si₂₄Y₁₉La₆ oxide", "nominal_atomic_percent": {"Hf": 17.74, "La": 2.09, "O": 65.22, "Si": 8.35, "Y": 6.61}, "how_its_cells_were_made": "The learned potential PET-MAD-S 1.6 cooled 6 melts of about 100 atoms (starting temperature 4100 to 4500 K) at 90 to 98 K/ps, with its pressure corrected to DFT's, to 45% of their starting temperature, and then to 300 K in a few ps. VASP, in r²SCAN+rVV10 without spin, then relaxed each glass's atoms and volume at 0 K. Springs kept the hot anions from pairing. So fast a quench leaves more disorder than a real glass has, and the composition may really crystallise or unmix.", "cell": "Number 6 of 6. One cell's values scatter about the glass's.", "atoms_in_the_cell": {"Hf": 18, "La": 2, "O": 66, "Si": 9, "Y": 6}, "structure": {"method": "A learned potential's quench, last relaxed in r²SCAN+rVV10 by our DFT code.", "cubic_cell_side_angstrom": 10.911, "positions_angstrom": {"Hf": [[5.35, 6.16, 0.92], [8.36, 6.59, 9.23], [2.22, 10.83, 7.44], [0.27, 4.33, 9.5], [4.59, 2.85, 0.36], [9.8, 1.24, 8.16], [7.9, 1.43, 1.46], [1.16, 8.0, 8.9], [3.42, 5.59, 4.27], [7.02, 10.43, 8.68], [7.56, 9.08, 0.57], [0.58, 3.05, 6.07], [8.37, 4.8, 1.05], [0.33, 5.8, 3.52], [2.22, 5.71, 0.71], [6.4, 4.38, 3.53], [5.38, 10.88, 2.83], [4.14, 8.96, 10.47]], "La": [[9.22, 8.51, 6.58], [0.53, 2.77, 2.32]], "O": [[7.01, 5.8, 10.59], [3.22, 2.3, 9.79], [4.35, 3.85, 7.62], [8.12, 6.6, 7.29], [9.99, 5.01, 2.19], [3.05, 2.07, 1.56], [1.84, 0.27, 2.9], [9.16, 7.78, 0.77], [9.54, 2.48, 6.44], [1.75, 2.18, 4.68], [7.76, 3.34, 2.47], [4.55, 3.93, 4.38], [7.96, 3.03, 10.87], [10.27, 2.66, 9.38], [4.07, 0.97, 4.19], [10.19, 7.52, 8.67], [2.07, 10.55, 5.37], [6.03, 0.52, 6.33], [8.65, 10.25, 1.94], [8.68, 10.69, 7.18], [6.99, 3.1, 5.25], [1.63, 6.77, 7.24], [7.82, 8.66, 9.39], [2.03, 4.9, 2.74], [3.35, 1.6, 7.23], [7.14, 6.04, 2.19], [8.46, 8.72, 4.22], [0.69, 6.85, 1.59], [5.21, 9.4, 4.65], [7.53, 10.91, 10.71], [6.25, 9.2, 2.2], [1.05, 9.14, 7.19], [0.57, 8.91, 0.1], [0.73, 1.25, 7.24], [10.56, 6.63, 5.39], [3.97, 6.57, 5.96], [7.04, 0.79, 3.41], [5.81, 8.04, 0.04], [3.94, 9.77, 6.9], [3.51, 7.29, 0.81], [9.78, 1.74, 1.52], [3.96, 4.97, 10.68], [6.56, 9.05, 6.99], [10.62, 4.82, 7.27], [1.69, 4.88, 5.58], [9.6, 5.31, 10.27], [3.34, 7.86, 8.99], [9.76, 0.06, 4.32], [7.74, 1.59, 8.6], [10.6, 3.97, 4.46], [4.83, 6.36, 3.09], [1.22, 0.6, 0.52], [10.38, 10.71, 9.47], [5.75, 2.83, 9.66], [1.16, 4.0, 0.3], [3.65, 10.33, 1.16], [10.62, 8.88, 2.74], [7.19, 5.73, 4.79], [2.03, 10.07, 9.43], [5.66, 1.34, 1.33], [7.74, 4.23, 8.4], [1.97, 7.1, 4.08], [5.18, 10.23, 9.35], [1.85, 3.73, 8.04], [1.51, 6.13, 9.74], [5.38, 4.19, 1.66]], "Si": [[0.63, 5.84, 6.4], [10.65, 8.11, 1.31], [0.72, 10.44, 10.38], [3.23, 2.85, 8.3], [2.55, 0.56, 1.46], [5.42, 9.9, 6.21], [9.36, 9.78, 3.33], [2.46, 0.77, 4.32], [7.31, 3.0, 9.36]], "Y": [[3.54, 5.85, 8.09], [4.96, 2.46, 5.88], [8.37, 4.62, 6.3], [8.1, 1.11, 5.33], [2.61, 8.34, 5.66], [6.53, 7.64, 3.9]]}}, "density": {"method": "The volume that VASP's r²SCAN+rVV10 gave after the learned potential's quench.", "known_error": "It was 4% from the measured density (root mean square) in 45 oxide glasses and dense films.", "g_per_cm3": 6.82}, "thermal_conductivity": {"method": "Calculated by the harmonic theory of Allen and Feldman, in r²SCAN+rVV10 without spin, by our plane-wave PAW DFT code. That relaxed the cell's atoms again at its volume, to 0.003 eV/Å, and found its force constants by perturbation theory, at 500 eV and Γ. They were interpolated to 4×4×4 wavevectors, with the long-ranged forces of the Born charges. A mode's diffusivity sums its couplings to the others by the heat flux, and we gave that sum's delta function a Gaussian's standard deviation of 1.2 meV, which is four spacings of the lower half of the modes. The modes have Bose–Einstein statistics, and the structure is frozen at every temperature. Anharmonicity, the long free paths of sound waves, any electrons' heat and a film's interfaces are left out.", "known_error": "It usually reads low, and it failed its check on films. For about 55 bulk oxide glasses at room temperature, it gave a median 0.8 of the measured value, and 0.65 to 1.1 for eight in ten. About a quarter of those were measured as diffusivities, which we multiplied by our own heat capacities. For 19 oxide and nitride films the median was 0.8 too, but that range was 0.5 to 1.6, and it predicted the changes between one laboratory's films no better than assuming none. In–Zn and In–Ga–Zn oxides read 0.45 to 0.75, and no oxide of Hf or Zr could be checked. Other temperatures are nearly unchecked, and the cold values can be much lower still, as Si₃N₄'s was at 100 K.", "cautions": ["Some of these results are doubtful; see the notes after them."], "at_300_k_w_per_m_k": 0.734, "along_x_y_and_z_at_300_k_w_per_m_k": [0.693, 0.744, 0.764], "by_temperature_w_per_m_k": {"100 K": 0.384, "150 K": 0.517, "200 K": 0.614, "250 K": 0.684, "300 K": 0.734, "400 K": 0.797, "500 K": 0.833, "600 K": 0.855}, "notes_on_the_results": {"cautions": ["In this cell, some interpolated modes away from Γ are imaginary, and are left out."]}}, "dielectric_response": {"method": "Perturbation theory in r²SCAN+rVV10 by our DFT code, on a shifted 2×2×2 mesh, with the ions' part from the harmonic modes at Γ. One soft mode can dominate that part in a cell.", "known_error": "These weren't themselves checked against measurements. In 356 oxide cells both constants were a median 2% above those of a method in VASP, whose static constant erred by about 25% against measured oxides. That one was 1.6 to 1.8 times too high for five of nine films with much La or Zr, and only 0.4 to 0.6 of the four highest measured constants, those of Nb₂O₅, SrTa₂O₆, LaLuO₃ and a bismuth borate.", "electronic_dielectric_constant": 3.75, "static_dielectric_constant": 16.8, "mean_born_charges_e": {"Hf": 4.86, "La": 4.24, "O": -2.26, "Si": 3.37, "Y": 3.83}}, "run_times": ["r²SCAN+rVV10 relaxation, perturbation theory with a field and Allen–Feldman sums in our DFT code (101 atoms): 770 s on 16 vCPUs (AMD EPYC)."]}